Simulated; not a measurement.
{"film": "organosilicate glass (SiCOH) with one methyl group to three Si", "guest": "Ta", "method": "Plane-wave PAW DFT in our DFT code, at Γ, in fixed periodic cells with one added atom of the guest. Many starts were proposed by a learned potential, and r²SCAN found every structure here, with a cutoff of 330 eV, coarse grids and a held total spin. Energies are single points at those structures, with a free spin and the program's search for lower electronic states, in r²SCAN, r²SCAN+rVV10 and PBEsol at 570 eV, and in HSE06 and DD-PBE0 at 510 eV. (The cutoffs are smooth, and the program's warnings quote their upper ends, 10% higher.) Another method may prefer another site, spin or path than r²SCAN's. DD-PBE0 is PBE0 with 1/ε∞ of exact exchange, here 0.48. A full shell with a wide gap was tested for a magnetic state only in r²SCAN. There is no spin–orbit coupling, and no thermal or zero-point term. A cell's highest filled and lowest empty Kohn–Sham levels are given where they lie at the guest, shifted for its images, which can put them outside the gap.", "cells": "The film is modelled by 5 periodic cells, with no surface, which were chosen from 12 for a low energy and a wide gap. Each was built from chosen groups, with no dangling bond, by Wooten, Winer and Weaire's bond switching on our own rough springs, at a chosen 1.72 g/cm³, so its chemistry is assumed, and a deposited film has more defects. The learned potential PET-MAD-S 1.6 then relaxed each, with or without a brief anneal, and kept whichever of 60 or more local disturbances lowered it, and r²SCAN+rVV10 relaxed it to zero stress. This record uses 3 of them.", "check_against_measurements": "We found no measured energy of solution or charge level to check these against. Ten ions' bonds in silica, two silicate glasses and As₂Se₃ were a mean of 3.7% from those in X-ray absorption, and mostly too long, which missed our mark of 3%. The measured ions have compensating charges nearby, which these lack, and six are in a glass of another composition.", "known_errors": "Cells scatter by a median 0.14 eV, and in 10 trials another seed's first search moved the stablest energy by a mean of 0.15 eV (each about 6% of a typical one), and at worst by 0.65 eV. In cells four times as large, 9 energies at charge +1 moved by a mean of 0.02 eV (about 1%), 16 at +2 by 0.10 eV (2%), and 10 at higher charges by 0.25 eV (5%), and at worst by 0.53 eV. About a tenth of charged sites have a potential that is centred away from the guest, and can be further off. VASP's r²SCAN, at the same structures, differed from 21 energies of solution by a mean of 0.04 eV (1.5%). A search twice as hard found a site over 0.1 eV lower for 16 of 81 charges, and ended that much higher for 3. Real films have rarer and deeper sites, and other defects, than a few small cells do, and their density may differ.", "film_alone": {"atoms_in_a_cell": {"Si": 30, "C": 10, "O": 55, "H": 30}, "density_g_per_cm3": 1.79, "r²SCAN_permittivity_at_Γ_as_a_median_of_three_cells": {"static": 3.27, "optical": 2.07}, "gap_at_Γ_eV": {"r²SCAN": 6.36, "r²SCAN+rVV10": 6.22, "PBEsol": 5.68, "HSE06": 7.25, "DD-PBE0": 10.12}}, "definitions": "An energy of solution is that of moving one atom from its own crystal (bcc Ta, relaxed in each semilocal method on a dense mesh), or from the vacuum, to the lowest site found in a cell. Any electrons go to or from the middle of that method's gap. A real contact sets another Fermi level, and each eV higher adds the charge × 1 eV, so a negative energy needn't mean that the metal dissolves. A charge is the whole cell's, and needn't be the guest's oxidation state. Its images are corrected by Kumagai and Oba's scheme. Charges from 0 to +2 were tried. A learned potential relaxed over 100 starts in a cell, in its voids and its bonds, and at each charge r²SCAN relaxed the lowest few and some others. The guest replaces no atom, so a slow reaction with the film could end lower. A charge has values only if r²SCAN leaves no loose electron, hole or spin in the film in at least half of the cells, though the film's own bonds may take up or give a pair of electrons. A level under 0 or over the gap lies in a band. Two of the film's atoms count as bonded up to 0.33 Å over their covalent radii's sum, unless both are Si, Ge, B or P and they share two or more N, O or C neighbours. A bond is listed as broken or made only if their distance also changes by over 0.5 Å, and a metal's contacts with metals, Si or Ge aren't listed.", "stablest_charge_at_mid-gap": {"r²SCAN": "+1", "r²SCAN+rVV10": "+1", "PBEsol": "+1", "HSE06": "+1", "DD-PBE0": "+1"}, "its_mean_energy_of_solution_eV": {"from_its_crystal": {"r²SCAN": 3.16, "r²SCAN+rVV10": 3.11, "PBEsol": 3.27}, "from_the_free_atom": {"r²SCAN": -4.76, "r²SCAN+rVV10": -5.19, "PBEsol": -5.66, "HSE06": -4.57, "DD-PBE0": -4.4}}, "references'_moments_μB": {"the_free_atom": 3.0}, "mean_charge_levels_over_the_valence_edge_eV": {"r²SCAN": {"+2/+1": 1.32, "+1/0": 3.85}, "r²SCAN+rVV10": {"+2/+1": 1.33, "+1/0": 3.84}, "PBEsol": {"+2/+1": 0.9, "+1/0": 3.71}, "HSE06": {"+2/+1": 2.1, "+1/0": 4.59}, "DD-PBE0": {"+2/+1": 4.1, "+1/0": 6.24}}, "methods_agree_on": {"the_stablest_charge": true, "the_sign_from_its_crystal": true, "the_sign_from_the_free_atom": true}, "by_charge": {"0": {"mean_from_its_crystal_eV": {"r²SCAN": 3.83, "r²SCAN+rVV10": 3.84, "PBEsol": 4.14}, "mean_from_the_free_atom_eV": {"r²SCAN": -4.09, "r²SCAN+rVV10": -4.46, "PBEsol": -4.79, "HSE06": -3.61, "DD-PBE0": -3.22}, "r²SCAN_lowest_sites": {"cell 1": {"from_its_crystal_eV": 3.96, "film's_bonds_changed": {"broken": {"Si–O": 1, "C–H": 1}}, "neighbours_Å": "H 1.76, O 1.87, C 2.22, O 2.49, Si 2.63", "guest's_Bader_charge_e": 1.89, "cell's_moment_μB": 1.0, "guest's_Hirshfeld_moment_μB": 0.83, "highest_filled_level": {"over_the_film's_valence_edge_eV": 3.19, "share_on_the_guest": 0.66}, "lowest_empty_level": {"over_the_film's_valence_edge_eV": 5.07, "share_on_the_guest": 0.61}, "atoms_within_3.6_Å_of_the_guest_xyz": "H -1.42 -0.91 0.51; O 1.46 -1.01 0.58; C -0.90 0.57 -1.95; O 1.66 1.05 -1.52; Si -0.33 0.84 2.47; H -1.20 -0.35 -2.46; H -1.79 1.21 -1.88; Si 0.52 1.38 -2.72; O 2.44 1.89 0.78; Si 2.35 -1.77 1.72; Si 2.84 1.90 -0.77; O 1.04 1.66 2.99"}, "cell 2": {"from_its_crystal_eV": 3.88, "film's_bonds_changed": {"broken": {"Si–O": 3}}, "neighbours_Å": "O 1.87, O 1.89, O 1.89, O 2.15, Si 2.48", "guest's_Bader_charge_e": 2.29, "cell's_moment_μB": 1.0, "guest's_Hirshfeld_moment_μB": 0.22, "highest_filled_level": {"over_the_film's_valence_edge_eV": 3.39, "share_on_the_guest": 0.16}, "lowest_empty_level": {"over_the_film's_valence_edge_eV": 4.8, "share_on_the_guest": 0.27}, "atoms_within_3.6_Å_of_the_guest_xyz": "O 0.89 1.04 -1.27; O 0.75 0.41 1.68; O -1.79 0.41 -0.46; O -0.63 -1.94 0.67; Si 0.60 -2.30 -0.70; Si -3.04 -0.14 -1.33; Si 2.11 1.15 -2.35; Si 1.38 0.52 3.18"}, "cell 3": {"from_its_crystal_eV": 3.64, "film's_bonds_changed": {"broken": {"Si–O": 3, "C–H": 1}, "made": {"Si–C": 1, "Si–H": 1}}, "neighbours_Å": "O 1.88, O 1.95, O 1.95, O 2.17, Si 2.50", "guest's_Bader_charge_e": 2.23, "cell's_moment_μB": 1.0, "guest's_Hirshfeld_moment_μB": 0.72, "highest_filled_level": {"over_the_film's_valence_edge_eV": 4.17, "share_on_the_guest": 0.58}, "lowest_empty_level": {"over_the_film's_valence_edge_eV": 5.86, "share_on_the_guest": 0.51}, "atoms_within_3.6_Å_of_the_guest_xyz": "O -0.64 -1.48 -0.97; O 1.85 -0.44 0.43; O -0.80 0.64 1.66; O 0.72 2.05 -0.04; Si 0.80 1.62 -1.73; H -3.03 0.82 -0.43; Si 2.59 -1.84 0.15; H -3.04 -0.01 1.14; Si -0.72 0.36 3.26; H 1.00 -1.33 2.93; O 1.50 -3.01 0.38; Si -0.72 -2.60 -2.14; H 2.25 1.70 -2.09"}}}, "+1": {"mean_from_its_crystal_eV": {"r²SCAN": 3.16, "r²SCAN+rVV10": 3.11, "PBEsol": 3.27}, "mean_from_the_free_atom_eV": {"r²SCAN": -4.76, "r²SCAN+rVV10": -5.19, "PBEsol": -5.66, "HSE06": -4.57, "DD-PBE0": -4.4}, "r²SCAN_lowest_sites": {"cell 1": {"from_its_crystal_eV": 3.53, "charge_correction_in_that_eV": 0.48, "film's_bonds_changed": {"broken": {"Si–O": 2}}, "neighbours_Å": "O 1.85, O 1.87, O 2.22, O 2.40, Si 2.43", "guest's_Bader_charge_e": 2.02, "cell's_moment_μB": 0, "highest_filled_level": {"over_the_film's_valence_edge_eV": 2.21, "share_on_the_guest": 0.43}, "lowest_empty_level": {"over_the_film's_valence_edge_eV": 3.81, "share_on_the_guest": 0.58}, "atoms_within_3.6_Å_of_the_guest_xyz": "O -1.35 1.25 0.14; O 1.34 1.05 -0.77; O 1.41 -0.91 1.46; O 1.42 -1.77 -0.76; Si -1.22 -1.25 -1.68; Si 2.15 -2.16 0.64; Si -1.90 2.68 -0.49; Si 2.12 1.66 -2.06; Si 1.99 0.00 2.75; O -0.30 -2.29 -2.60"}, "cell 2": {"from_its_crystal_eV": 3.18, "charge_correction_in_that_eV": 0.47, "film's_bonds_changed": {"broken": {"Si–O": 2, "C–H": 1}, "made": {"Si–C": 1}}, "neighbours_Å": "H 1.72, O 1.86, O 1.91, O 2.15, O 2.43, Si 2.47", "guest's_Bader_charge_e": 2.24, "cell's_moment_μB": 0, "highest_filled_level": {"over_the_film's_valence_edge_eV": 0.46, "share_on_the_guest": 0.33}, "lowest_empty_level": {"over_the_film's_valence_edge_eV": 4.13, "share_on_the_guest": 0.48}, "atoms_within_3.6_Å_of_the_guest_xyz": "H -1.49 0.46 0.73; O 0.71 -0.85 1.49; O 0.21 1.49 -1.18; O 0.14 -1.69 -1.33; O 0.50 2.05 1.21; Si -1.55 -1.71 -0.88; Si 0.44 2.83 -0.28; Si 1.43 -0.39 2.91; H 3.22 -0.25 -0.63; O -2.50 -1.44 -2.14"}, "cell 3": {"from_its_crystal_eV": 2.76, "charge_correction_in_that_eV": 0.52, "film's_bonds_changed": {"broken": {"Si–O": 3, "C–H": 1}, "made": {"Si–C": 1, "Si–H": 1}}, "neighbours_Å": "O 1.84, O 1.86, O 1.90, O 2.06", "guest's_Bader_charge_e": 2.62, "cell's_moment_μB": 0, "highest_filled_level": {"over_the_film's_valence_edge_eV": 0.24, "share_on_the_guest": 0.23}, "lowest_empty_level": {"over_the_film's_valence_edge_eV": 3.53, "share_on_the_guest": 0.55}, "atoms_within_3.6_Å_of_the_guest_xyz": "O 1.73 -0.51 0.39; O -0.71 -1.48 -0.88; O -1.02 0.48 1.52; O 0.44 2.01 -0.20; Si 0.40 1.63 -1.92; Si 2.48 -1.95 0.02; Si -1.00 0.25 3.17; H -3.22 0.22 0.88; H 0.78 -1.41 2.93; O 1.37 -3.04 0.41; Si -0.97 -2.50 -2.14; H 1.80 1.69 -2.41; Si 0.94 3.27 0.82; H -3.33 0.99 -0.71"}}}, "+2": {"mean_from_its_crystal_eV": {"r²SCAN": 5.01, "r²SCAN+rVV10": 4.89, "PBEsol": 5.21}, "mean_from_the_free_atom_eV": {"r²SCAN": -2.9, "r²SCAN+rVV10": -3.41, "PBEsol": -3.72, "HSE06": -3.05, "DD-PBE0": -3.44}, "r²SCAN_lowest_sites": {"cell 1": {"from_its_crystal_eV": 4.96, "charge_correction_in_that_eV": 1.91, "film's_bonds_changed": {"broken": {"Si–O": 2}}, "neighbours_Å": "O 1.82, O 1.84, O 2.14, O 2.27, Si 2.53", "guest's_Bader_charge_e": 2.37, "cell's_moment_μB": 1.0, "guest's_Hirshfeld_moment_μB": 0.51, "highest_filled_level": {"over_the_film's_valence_edge_eV": -0.19, "share_on_the_guest": 0.42}, "lowest_empty_level": {"over_the_film's_valence_edge_eV": 1.23, "share_on_the_guest": 0.4}, "atoms_within_3.6_Å_of_the_guest_xyz": "O 1.25 1.05 -0.81; O -1.36 1.23 0.16; O 1.30 -0.82 1.49; O 1.25 -1.78 -0.66; Si -1.22 -1.14 -1.91; Si 2.07 -2.12 0.73; Si -1.96 2.69 -0.43; Si 1.90 0.09 2.81; Si 2.07 1.72 -2.07; O -0.28 -2.22 -2.66"}, "cell 2": {"from_its_crystal_eV": 5.1, "charge_correction_in_that_eV": 1.88, "film's_bonds_changed": {"broken": {"C–H": 1}}, "neighbours_Å": "H 1.71, O 2.16, O 2.16, C 2.18, O 2.19, O 2.30, O 2.69", "guest's_Bader_charge_e": 2.2, "cell's_moment_μB": 1.0, "guest's_Hirshfeld_moment_μB": 0.82, "highest_filled_level": {"over_the_film's_valence_edge_eV": 0.58, "share_on_the_guest": 0.66}, "lowest_empty_level": {"over_the_film's_valence_edge_eV": 1.89, "share_on_the_guest": 0.65}, "atoms_within_3.6_Å_of_the_guest_xyz": "H -0.88 -1.47 0.10; O -1.66 0.25 1.35; O -0.36 -0.38 -2.10; C 1.26 -1.71 -0.49; O 1.18 0.45 1.79; O 2.03 1.02 -0.37; O -0.82 2.47 0.68; H 1.17 -2.53 0.20; H 2.31 -1.45 -0.65; Si 0.33 -1.97 -2.04; Si 2.32 1.53 1.18; Si -2.24 1.84 1.21; Si -1.89 -0.83 2.66; O -0.38 -1.08 3.20; Si 0.99 -0.24 3.32; Si -0.96 0.47 -3.43"}, "cell 3": {"from_its_crystal_eV": 4.98, "charge_correction_in_that_eV": 1.93, "film's_bonds_changed": {"broken": {"C–H": 1}}, "neighbours_Å": "H 1.72, O 2.10, O 2.12, C 2.14, O 2.22, O 2.33", "guest's_Bader_charge_e": 2.21, "cell's_moment_μB": 1.0, "guest's_Hirshfeld_moment_μB": 0.81, "highest_filled_level": {"over_the_film's_valence_edge_eV": 0.43, "share_on_the_guest": 0.64}, "lowest_empty_level": {"over_the_film's_valence_edge_eV": 1.98, "share_on_the_guest": 0.61}, "atoms_within_3.6_Å_of_the_guest_xyz": "H 0.23 1.70 -0.06; O 2.09 -0.17 -0.07; O 0.76 -1.24 1.54; C -0.26 -1.04 -1.85; O -1.96 0.56 -0.88; O -1.63 0.62 1.55; H 0.22 -0.42 -2.62; H 0.17 -2.05 -1.87; Si -2.07 -0.85 -1.84; Si 2.40 -1.32 1.16; Si -2.79 1.11 0.43; O -2.75 -1.91 -0.86; Si -0.05 -2.03 2.81; Si 3.38 0.68 -0.85"}}}}, "doubts": ["The cells are too small for a higher charge, which may be stabler.", "Some of these results are doubtful; see the notes after them."], "notes_on_the_results": {"doubts": ["At charge 0 in cell 1, the film ends 0.06 eV lower in r²SCAN once the guest is taken out again, and that gain isn't counted.", "At charge 0 in cell 3, the film ends 0.26 eV lower in r²SCAN once the guest is taken out again, and that gain isn't counted."]}, "run_times": ["the guest's starting places, by geometry alone, 3 runs: 10 to 11 s each on 4 vCPUs (AMD EPYC 9755).", "relaxations with a learned potential, and not DFT, 18 runs (126 atoms): 4 to 24 s each on one shared H100.", "relaxations at each charge, in r²SCAN at the searches' cutoff, in our DFT code, 3 runs (126 atoms): 167 to 217 s each on one H100.", "relaxations at each charge, in r²SCAN at the searches' cutoff, in our DFT code, 4 runs (126 atoms): 958 to 1,452 s each on 4 vCPUs (AMD EPYC 9755).", "single points in r²SCAN, then r²SCAN+rVV10, then PBEsol, with the search for lower states, in our DFT code, 12 runs (125 to 126 atoms): 50 to 408 s each on 8 vCPUs (AMD EPYC, AMD EPYC 9755, Intel Xeon).", "single points in HSE06, then DD-PBE0, with the search for lower states, in our DFT code, 3 runs (125 atoms): 14 to 23 s each on one H200.", "relaxations of the film with the guest taken out, in r²SCAN at the searches' cutoff, in our DFT code, 3 runs (125 atoms): 456 to 967 s each on 4 vCPUs (AMD EPYC 9755).", "single points in r²SCAN, with the search for lower states, in our DFT code, 3 runs (125 atoms): 50 to 135 s each on 8 vCPUs (AMD EPYC 9755).", "single points in HSE06, then DD-PBE0, with the search for lower states, in our DFT code, 9 runs (126 atoms): 27 to 69 s each on one H100.", "the free atom in r²SCAN, in our DFT code (1 atoms): 185 s on 8 vCPUs (Intel Xeon).", "the free atom in r²SCAN+rVV10, in our DFT code (1 atoms): 312 s on 8 vCPUs (Intel Xeon).", "the free atom in PBEsol, in our DFT code (1 atoms): 91 s on 8 vCPUs (AMD EPYC).", "the free atom in HSE06, in our DFT code (1 atoms): 146 s on 8 vCPUs (AMD EPYC).", "the free atom in DD-PBE0, in our DFT code (1 atoms): 642 s on 8 vCPUs (AMD EPYC 9755).", "the guest's own crystal, relaxed in r²SCAN, in our DFT code (1 atoms): 25 s on 8 vCPUs (Intel Xeon).", "the guest's own crystal, relaxed in r²SCAN+rVV10, in our DFT code (1 atoms): 25 s on 8 vCPUs (Intel Xeon).", "the guest's own crystal, relaxed in PBEsol, in our DFT code (1 atoms): 19 s on 8 vCPUs (AMD EPYC)."]}